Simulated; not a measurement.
{"formula": "SrLaNpO6", "space_group": "P-31c", "property": "relaxed structure and formation energy", "method": {"name": "r²SCAN", "program": "dft", "known_error": "On compounds of Pa to Cm in our tests, with or without rVV10, it missed over 50 measured formation enthalpies by 0.07 to 0.08 eV per atom and 147 volumes by 2.2% on average."}, "notes": ["A learned potential took the relaxation's first steps, and DFT finished it. No distortion of lower symmetry was looked for, except any that an order of spins or orbitals brings, so the crystal may be unstable against one.", "The values with spin–orbit coupling rest on a further run, with no atom moved. All the others leave it out. With Pa to Cm we haven't tested the coupling's effect on the formation energy against measurement, and it can differ much between functionals and between programs.", "The hull is built from a list of measured and predicted phases of these elements, in the same method. Most of those were relaxed by a learned potential and then loosely by DFT, which in a few left the potential's cell as it was.", "In our tests the cohesive energies of Th to Cm missed by up to 1 eV per atom.", "Our list of phases has no other structure of this formula, so none was compared.", "Neptunium has no stable isotope, so this crystal is radioactive.", "Where empty 5f levels set the gap, that in r²SCAN can be far narrower than a hybrid functional's, and we haven't tested it against measurement.", "With spin–orbit coupling a gap in r²SCAN is usually too narrow, so it needn't be nearer the real one than the gap without."], "values": {"formation_energy_eV_per_atom": -3.11, "energy_above_hull_meV_per_atom": 129, "cohesive_energy_eV_per_atom": 6.12, "band_gap_eV": 1.34, "gap_is_direct": true, "least_direct_gap_eV": 1.34, "density_g_per_cm3": 6.32, "volume_Å3_per_atom": 16.33, "magnetic_order": "none", "formation_energy_with_spin_orbit_eV_per_atom": -3.156, "band_gap_with_spin_orbit_eV": 1.09, "least_direct_gap_with_spin_orbit_eV": 1.09, "dimensions_of_bonding": 3, "is_polar": false, "nearest_neighbours_Å": {"Np–O": 2.02, "La–O": 2.46, "Sr–O": 2.48}, "neighbours": {"Sr": "6 O at 2.48 Å", "La": "6 O at 2.46 Å [LaO₆ octahedron, angles 84 to 96°]", "Np": "6 O at 2.02 Å [NpO₆ octahedron, angles 84 to 93°]", "O": "1 Np at 2.02 Å, 1 La at 2.46 Å and 1 Sr at 2.48 Å"}, "shortest_distances_of_other_pairs_Å": {"Sr–Np": 3.47}, "lowest_mixture_of_other_formulas": [{"formula": "SrNpO4", "space_group": "Pbcm", "share_of_atoms": 0.444, "formation_energy_eV_per_atom": -3.276, "structure_is_by_analogy": true}, {"formula": "La6NpO12", "space_group": "R-3", "share_of_atoms": 0.352, "formation_energy_eV_per_atom": -3.68, "structure_is_by_analogy": true}, {"formula": "Sr2NpO5", "space_group": "P2_1/c", "share_of_atoms": 0.148, "formation_energy_eV_per_atom": -3.284, "structure_is_by_analogy": true}, {"formula": "O2", "space_group": "C2/m", "share_of_atoms": 0.056, "formation_energy_eV_per_atom": -0.028, "structure_is_from": "the Materials Project"}], "energy_above_that_mixture_meV_per_atom": 129}, "structure": {"cell": {"a": 6.005, "c": 9.412}, "sites": [["Sr", "2c", "1/3", "2/3", 0.25], ["La", "2b", 0, 0, 0], ["Np", "2d", "2/3", "1/3", 0.25], ["O", "12i", 0.0578, 0.3786, 0.6333]], "relaxed_in": "r²SCAN", "before_relaxation": {"source": "a calculated one from the Alexandria database", "space_group": "P-31c", "cell": {"a": 6.022, "c": 9.569}, "sites": [["Sr", "2c", "1/3", "2/3", 0.25], ["La", "2b", 0, 0, 0], ["Np", "2d", "2/3", "1/3", 0.25], ["O", "12i", 0.0581, 0.3765, 0.6338]]}}, "notes_on_the_results": {"notes": ["Through its 6 O, Sr shares edges with 3 Np, and corners with 6 La. Through its 6 O, La shares corners with 6 Sr and 6 Np. Through its 6 O, Np shares edges with 3 Sr, and corners with 6 La.", "The formation energy is relative to fcc Sr (ferromagnetic in r²SCAN, unlike the real metal; the moments lower that metal by about 8 meV per Sr atom), double hcp La, α-Np and O₂ molecules.", "No moments survive from a start with parallel spins.", "The band gap is direct, at Γ."]}, "run_times": {"relaxation_and_ground_state": ["The learned potential PET-OMat, first guess at the structure, which DFT may not use (18 atoms): 7 s on 4 vCPUs (Intel Xeon).", "r²SCAN single point, 3 runs (18 atoms): from 13 s (24 k-points) to 37 s (48 k-points, spin-polarised) on 4 vCPUs (Intel Xeon), summing to 82 s.", "r²SCAN single point (18 atoms, 48 k-points, spin-polarised): 42 s on 16 vCPUs (Intel Xeon).", "r²SCAN relaxation (18 atoms, 48 k-points, 5 steps): 74 s on 4 vCPUs (Intel Xeon).", "r²SCAN single point with band energies (18 atoms, 48 k-points, bands at 51 k-points): 11 s on 16 vCPUs (Intel Xeon).", "r²SCAN single point with band energies (18 atoms, 48 k-points, bands at 15 k-points): 8 s on 4 vCPUs (AMD EPYC).", "r²SCAN+SOC single point with band energies, 2 runs (18 atoms, 24 k-points): 56 s (bands at 9 k-points) and 1.9 min (with a search for the band edges over many further k-points) on 16 vCPUs.", "Together these used 71 vCPU-minutes."]}}